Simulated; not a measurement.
{"formula": "Y4GaSiN", "space_group": "Cmcm", "property": "optical response and colour of a metal", "method": {"name": "r²SCAN", "program": "dft", "known_error": "In our tests on 21 metals, its reflectance near 633 nm missed the measured one by 4 percentage points in the median, but by 19 to 28 in copper, TiN and AuAl₂, and in an earlier test by 38 in VN."}, "notes": ["The spectrum is that of independent particles, without local fields or spin–orbit coupling. The free electrons' damping isn't calculated, but taken as 0.1 eV. The transitions between bands are smeared by 0.1 eV, and their lifetimes, which would smooth peaks and dips, are left out.", "A reflectance is a flat surface's at normal incidence, and the colour is that of its mirror reflection in daylight. They and ε are means over polarisations. The film is free-standing and has that mean ε, and the sunlight is AM1.5G. The sphere is far smaller than the wavelength, and a value for a range is a mean over photon energy. The dip is the lowest clear local minimum from 390 to 750 nm, and its place is only rough."], "caution": "Some of these results are doubtful; see the notes after them.", "values": {"unscreened_plasma_energy_of_free_electrons_eV": null, "polarisation_of_plasmon_and_onset": "none, as they are those of the mean ε", "lowest_plasmon_eV": null, "interband_onset_eV": null, "reflectance_percent": {"450 nm": 39, "550 nm": 42, "633 nm": 49, "650 nm": 50}, "permittivity_at_633_nm": {"ε1": -0.09, "ε2": 15}, "dip_in_reflectance": {"wavelength_nm": 400, "reflectance_percent": 35}, "interband_ε2": {"0.5 eV": 24, "0.75 eV": 27, "1 eV": 27, "1.25 eV": 22, "1.5 eV": 22, "2 eV": 14, "3 eV": 8.8, "5 eV": 7.0}, "plasmonic_quality_−ε1/ε2_at_633_nm": 0.01, "colour_CIELAB": {"L*": 71, "a*": 5, "b*": 5, "C*": 7}, "sunlight_absorbed_by_an_opaque_piece_percent": 52, "daylight_through_a_10_nm_film_percent": 37, "width_of_hyperbolic_range_eV": 0.0, "absorption_of_a_small_sphere_in_water_um2_per_um3": {"400 to 700 nm": 19, "700 to 1350 nm": 5.3}, "mean_interband_ε2_from_800_to_2500_nm": 25}, "structure": {"cell": {"a": 6.485, "b": 15.331, "c": 6.483}, "sites": [["Y", "4c", 0, 0.0809, 0.25], ["Y", "4c", 0, 0.4195, 0.25], ["Y", "8d", 0.25, 0.25, 0], ["Ga", "4c", 0, 0.6132, 0.25], ["Si", "4c", 0, 0.8866, 0.25], ["N", "4c", 0, 0.2484, 0.25]], "relaxed_in": "r²SCAN", "starting_structure": "a calculated one from the Alexandria database"}, "ground_state": {"method": "r²SCAN", "program": "dft", "energy_above_hull_meV_per_atom": 78, "magnetic_order": "none"}, "notes_on_the_results": {"notes": ["In this method it is a semimetal, whose few free carriers depend on how the Fermi level is smeared. Their plasma energy comes out about 1.3 eV (1.1 along a, 1.7 along b and 1.1 along c), which is too rough to count as a value, and the plasmon gets none either.", "Up to 8 eV, the mean ε₂ of the transitions between bands has a local peak of 28 at 0.7 eV. It is already over 1 at 0.3 eV, the lowest energy that is looked at, so no onset is given.", "At 633 nm, by axis, ε is −0.65 + 15i along a, 2.3 + 16i along b and −1.9 + 13i along c.", "The absorption of a small sphere of it in water has no strong, clear peak between 0.5 and 5 eV, but rises to 60 μm² per μm³ by 5 eV. The sphere's plasmon needs ε₁ near −3.5 and a small ε₂.", "From 3.76 eV to 6.04 eV, ε₁ is negative for one polarisation and positive for another, and that is the widest of several such stretches. But to count as hyperbolic it has to be larger in size than ε₂ in both, and no such range is 0.05 eV wide. Within that stretch it comes nearest at 5.42 eV, where ε is −1.6 + 6.8i along a, 2.2 + 8.2i along b and −1.8 + 6.7i along c.", "The remaining notes are on the crystal's structure and ground state.", "The ground state's bands, in r²SCAN, touch or overlap only slightly, and that functional can close a real gap."]}, "run_times": {"this_property": ["r²SCAN single point with independent-particle optics (14 atoms, 200 k-points, 100-point k-mesh for the optics, 198 bands, k·p interpolation between the k-points): 2.4 min on 4 vCPUs (Intel Xeon)."]}}